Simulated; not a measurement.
{"formula": "Na2Sb4O7", "space_group": "C2/c", "property": "point defect", "of": {"defect": "Mg on Na's site"}, "method": {"name": "HSE06 supercell at one k-point, with the atoms held where r²SCAN left them after a search in PBEsol, and corrected for its size", "program": "VASP 6.6.1, with our DFT code for the band gap and the permittivities, and pydefect 0.10.1 for the correction"}, "notes": ["Charges from +1 to −1 were calculated, in a supercell of 52 atoms whose images lie 10.2 Å apart. There, at one mean-value k-point, away from Γ, VASP relaxed twelve defect structures with PBEsol, and then, with r²SCAN, the best at each charge that the defect held. A relaxation stops, often at its first step in the second functional, once it is predicted to gain under 4 meV more in the first or 8 meV in the second, and that gain is counted. One that runs out of steps may have up to 50 meV left. The size correction (after Kumagai and Oba) uses a static permittivity of 9 to 22 by axis.", "VASP then ran HSE06 on three of the defect's structures and on the perfect cell, with the atoms held. Those are the states that were stable in r²SCAN or might become so, and the hybrid hasn't tested any other charge. The valence-band top is the perfect cell's highest level, moved by r²SCAN's step from its k-point to the true top, and the gap of 4.0 eV is HSE06's by our DFT code. These values leave out spin–orbit coupling, which hardly changes the ground state's gap.", "This Mg has its usual valence at a charge of +1, so at −1 the last electrons may be trapped on the host's atoms beside it, or lie in its own 3s shell. Only the nearest neighbours are listed, so longer bonds may be left out.", "The remaining notes are on the crystal's structure and ground state.", "The gap in r²SCAN is typically 20 to 30% too narrow, by our tests."], "caution": "Some of these results are doubtful; see the notes after them.", "structure": {"cell": {"a": 11.259, "b": 16.712, "c": 5.688, "beta": 117}, "sites": [["Na", "8f", 0.0801, 0.0931, 0.0731], ["Sb", "8f", 0.1421, 0.2453, 0.682], ["Sb", "8f", 0.214, 0.4318, 0.2758], ["O", "4e", 0, 0.8044, 0.25], ["O", "8f", 0.1357, 0.1357, 0.4932], ["O", "8f", 0.2067, 0.3158, 0.0422], ["O", "8f", 0.1935, 0.0131, 0.8996]], "relaxed_in": "r²SCAN", "starting_structure": "a measured one from the Crystallography Open Database"}, "values": {"host_band_gap_eV": 4.04, "stable_charges": null, "transition_levels": [{"charges": "+1/-1", "above_valence_band_eV": null, "below_conduction_band_eV": null}]}, "ground_state": {"method": "r²SCAN", "program": "our DFT code", "energy_above_hull_meV_per_atom": 0, "magnetic_order": "none"}, "notes_on_the_results": {"notes": ["As the Fermi level rises through the gap, the defect's charge seems to go from +1 to −1. (+1/−1) isn't settled: at a charge of 0, the study in r²SCAN, with self-interaction taken out, traps its electron, and the hybrid binds it less than that study does, and by under 0.6 eV if at all, on a structure from that study. Whatever that state's energy, the charges +1 and −1 cross 3.32 eV above the valence-band top and 0.71 eV below the conduction-band bottom, so the donor level is at least that deep. The charge of −1 may not be stable at all, since the state at a charge of 0 may lie lower.", "Counting from the valence-band top, the study from r²SCAN's energies, in the same gap, has (+1/0) at 2.86 eV; (0/−1) unsettled at 3.57 eV. That study's energy at a charge of 0 isn't plain r²SCAN's, whose self-interaction tends to spread a carrier. The trapped electron's energy is taken from its orbital, as calculated in the same structure without that carrier.", "At a charge of +1, it has 5 O at 2.04 to 2.21 Å, where Na had 5 O at 2.29 to 2.46 Å. At a charge of −1, it has 6 O at 2.07 to 2.22 Å, where Na had 5 O at 2.29 to 2.46 Å, and lies 0.4 Å off the site, and one O atom has moved 1.4 Å off its site.", "With self-interaction taken out, the study in r²SCAN traps an electron 1.18 eV from the conduction-band bottom, at a charge of 0. Methods can differ by half an eV or more on such a carrier, even on one structure.", "These further numbers aren't settled. A state at a charge of 0 isn't counted, since a carrier is bound less than in r²SCAN with its self-interaction taken out. If it is counted, then by HSE06's own states, at +1, 0 and −1, the metastable (+1/0) lies 0.60 eV below the conduction-band bottom.", "HSE06 often makes so wide a gap too narrow, by a few tenths of an eV or, in the widest, by over 2 eV, so levels may lie further from one edge or both than is given, and one just inside the true gap may be missed."], "on_the_method": {"known_error": "Twenty donors' levels were 0.13 eV from measured ones on average, but the eight deeper than 0.1 eV were 0.3 off and the worst 1.2."}}, "run_times": {"this_property": ["Our DFT code, r²SCAN single point (26 atoms, 24 k-points): 17 s on 4 vCPUs (Intel Xeon).", "Our DFT code, HSE06 single point with band energies (26 atoms, 18 k-points, bands at 3 k-points): 2.5 min on 16 vCPUs (Intel Xeon).", "Our DFT code, r²SCAN single point with band energies (26 atoms, 45 k-points, bands at 4 k-points): 13 s on 16 vCPUs (Intel Xeon).", "Our DFT code, r²SCAN DFPT Γ-point phonons, permittivity and Born charges with their ground state (26 atoms, 24 k-points, further k-points of its own for the field's response): 2.4 min on 16 vCPUs (Intel Xeon).", "pydefect, finite-size charge corrections, 21 runs: 2 to 3 s each on 4 vCPUs, summing to 45 s.", "Its runs, timed or not, include those on the perfect crystal, and the semilocal search for the defect's structures."]}}